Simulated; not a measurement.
{"formula": "Cu2GaAlO4", "space_group": "P-3m1", "property": "point defect", "of": {"defect": "Mg on Cu's site"}, "method": {"name": "HSE06 supercell at one k-point, with the atoms held where r²SCAN left them after a search in PBEsol, and corrected for its size", "program": "VASP 6.6.1, with our DFT code for the band gap and the permittivities, and pydefect 0.10.1 for the correction"}, "notes": ["Charges from +1 to −1 were calculated, in a supercell of 96 atoms whose images lie 10.1 Å apart. There, at one mean-value k-point, away from Γ, VASP relaxed eight defect structures with PBEsol, and then, with r²SCAN, the best at each charge that the defect held. A relaxation stops, often at its first step in the second functional, once it is predicted to gain under 4 meV more in the first or 8 meV in the second, and that gain is counted. One that runs out of steps may have up to 50 meV left. The size correction (after Kumagai and Oba) uses a static permittivity of 6.8 to 10.7 by axis.", "Only the nearest neighbours are listed, so longer bonds may be left out.", "The remaining notes are on the crystal's structure and ground state.", "r²SCAN binds monovalent Cu in oxides too weakly against divalent Cu and the metal, by about 0.1 eV for each Cu atom in our test against measurement. So it makes Cu₂O unstable against CuO and Cu, though the real one is stable.", "r²SCAN puts Cu's and Ag's filled d levels too high, so such a compound's gap is typically 0.8 to 1.5 eV too narrow, and can close."], "caution": "Some of these results are doubtful; see the notes after them.", "values": {"host_band_gap_eV": 2.89, "stable_charges": [1, 0], "transition_levels": [{"charges": "+1/0", "above_valence_band_eV": 2.43, "below_conduction_band_eV": 0.46}]}, "structure": {"cell": {"a": 2.905, "c": 11.375}, "sites": [["Cu", "2d", "1/3", "2/3", 0.2534], ["Ga", "1a", 0, 0, 0], ["Al", "1b", 0, 0, 0.5], ["O", "2d", "1/3", "2/3", 0.0905], ["O", "2d", "1/3", "2/3", 0.4167]], "relaxed_in": "r²SCAN", "starting_structure": "a calculated one from the Open Quantum Materials Database"}, "ground_state": {"method": "r²SCAN", "program": "our DFT code", "energy_above_hull_meV_per_atom": 10, "magnetic_order": "none"}, "notes_on_the_results": {"notes": ["VASP then ran HSE06 on two of the defect's structures and on the perfect cell, with the atoms held. Those are the states that were stable in r²SCAN or might become so, and the hybrid hasn't tested any other charge. The valence-band top is the perfect cell's highest level, moved by r²SCAN's step from its k-point to the true top, and the gap of 2.9 eV is HSE06's by our DFT code.", "As the Fermi level rises through the gap, the defect's charge goes from +1 to 0. (+1/0) lies 2.43 eV above the valence-band top and 0.46 eV below the conduction-band bottom. No negative state was found to be stable in the gap.", "Counting from the valence-band top, the study from r²SCAN's energies, in the same gap, has (+1/0) at 2.45 eV.", "At a charge of +1, it has 2 O at 1.89 Å, where Cu had 2 O at 1.86 Å. At a charge of 0, with one unpaired electron and 56% of the atoms' spin on one Mg and six Cu, it has 2 O at 1.91 Å, where Cu had 2 O at 1.86 Å.", "At a charge of −1 the extra electrons spread widely from each of the search's usual starting structures that settled in PBEsol, whose conduction band lies too low. So three distorted starting structures were relaxed again at a k-point where that band lies 0.70 eV higher. None gave a settled structure with those electrons localised in the gap. A DX centre isn't ruled out.", "HSE06 often makes so wide a gap too narrow, by a few tenths of an eV or, in the widest, by over 2 eV, so levels may lie further from one edge or both than is given, and one just inside the true gap may be missed."], "on_the_method": {"known_error": "Twenty donors' levels were 0.13 eV from measured ones on average, but the eight deeper than 0.1 eV were 0.3 off and the worst 1.2."}}, "run_times": {"this_property": ["Our DFT code, r²SCAN single point (8 atoms, 128 k-points): 5 s on 4 vCPUs (AMD EPYC).", "Our DFT code, HSE06 single point with band energies (8 atoms, 128 k-points, bands at 3 k-points): 24 s on 16 vCPUs (AMD EPYC).", "Our DFT code, r²SCAN single point with band energies (8 atoms, 300 k-points, bands at 4 k-points): 7 s on 4 vCPUs (AMD EPYC).", "Our DFT code, r²SCAN DFPT Γ-point phonons, permittivity and Born charges with their ground state (8 atoms, 225 k-points, further k-points of its own for the field's response): 20 s on 16 vCPUs (AMD EPYC).", "pydefect, finite-size charge corrections, 9 runs: 2 to 3 s each on 4 vCPUs (AMD EPYC), summing to 26 s.", "Its runs, timed or not, include those on the perfect crystal, and the semilocal search for the defect's structures."]}}